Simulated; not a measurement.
{"formula": "Ti6PdSn2", "space_group": "P-62m", "property": "magnetic moments under pressure", "method": {"name": "r²SCAN, from cells of slightly less and more volume with the shape and atoms relaxed, at 0 K", "program": "dft", "known_error": "In our tests of r²SCAN on three strongly magnetic metals, the net moment's fall with pressure was within 12% of the measured one in two of them, but three times too small in YFe₂, and in 29 crystals whose d ln m/d ln V was 1 or more, another meta-GGA found no magnetic order in half, and typically differed by a factor of two in the rest."}, "notes": ["The values leave out spin–orbit coupling.", "The remaining notes are on the crystal's structure and ground state.", "r²SCAN can give a metal moments that are too large, or that the real one lacks, and can choose the wrong order."], "caution": "Some of these results are doubtful; see the notes after them.", "structure": {"cell": {"a": 7.559, "c": 3.315}, "sites": [["Ti", "3f", 0.3918, 0, 0], ["Ti", "3g", 0.7427, 0, 0.5], ["Pd", "1a", 0, 0, 0], ["Sn", "2d", "1/3", "2/3", 0.5]], "relaxed_in": "r²SCAN", "starting_structure": "a calculated one from the Alexandria database"}, "values": {"log_moment_slope_with_log_volume": 4.09, "hydrostatic_bulk_modulus_GPa": 114}, "ground_state": {"method": "r²SCAN", "program": "dft", "energy_above_hull_meV_per_atom": 63, "magnetic_order": "antiferromagnetic"}, "notes_on_the_results": {"notes": ["With 2% less and more volume (steps of 0.02 in ln V), and the shape and atoms relaxed, in the same magnetic order, the pressure changes by +2.37 and −2.17 GPa, which is a bulk modulus of 114 GPa. Each 1% of volume changes a by 0.24% and c by 0.51%.", "The integral of the spin density's size, which is 0.45 μB per atom, changes by −8.38% when squeezed and by +7.99% when stretched, so d ln m/d ln V is 4.09.", "Its elastic constants didn't settle whether the structure is mechanically stable, and these results are for it with its symmetry kept.", "The remaining notes are on the crystal's structure and ground state.", "In its magnetic order, a distortion strains the crystal by up to 0.2%, which is averaged out in the structure that is given."]}, "run_times": {"this_property": ["r²SCAN relaxation in a fixed cell, 6 runs (18 atoms, 300 k-points, spin-polarised): from 86 s (1 step) to 4.0 min (4 steps) on 16 vCPUs (Intel Xeon), summing to 16 min."]}}